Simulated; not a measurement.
{"title": "First ligand exchange, on hydroxylated bixbyite In₂O₃(111), with 3.4 bridging OH per nm²: InCp binds at O–H and loses Cp as CpH", "sort": "first ligand exchange", "process": "Steps of this sort occur in a precursor's half-cycle of atomic layer deposition. These molecules and this surface are one of many combinations that were calculated for comparison, and need not be a working process.", "equation": "O–H* + InCp → O–In* + CpH", "notation": "A star marks what is bound to the surface. Cp is cyclopentadienyl.", "surface": "hydroxylated bixbyite In₂O₃(111), with 3.4 bridging OH per nm²", "molecules": ["InCp, (cyclopentadienyl)indium", "CpH, cyclopentadiene"], "series": [{"series": "on several surfaces: InCp binds at X–H and loses Cp as CpH", "what_changes": "the surface", "here": "hydroxylated bixbyite In₂O₃(111), with 3.4 bridging OH per nm²"}, {"series": "on hydroxylated bixbyite In₂O₃(111), with 3.4 bridging OH per nm²: InL binds at O–H and loses L as HL", "what_changes": "the ligand L", "here": "Cp"}], "method": {"slab": "The slab was cut from the bulk crystal, with 3 trilayers, of which the lowest is held. Water was split on it, at places that were sought with the learned potential PET-MAD and ranked in r²SCAN+rVV10. Its back has the same ending, which is held too. The cell has r²SCAN+rVV10's own lattice constants. For this record DFT relaxed all but the 49 held atoms of the slab's 138 (In₄₈H₁₂O₇₈), in a periodic cell of 14.32 by 14.32 Å at 120° (1.78 nm²) that is 27.5 Å high.", "dft": "Plane-wave PAW DFT in our DFT code, with a cutoff of 540 eV (around which the plane waves fade out), the Γ point alone, Gaussian smearing of 0.01 eV and a dipole correction. Each gas is one molecule in a box, at the same cutoff. Structures were converged on r²SCAN+rVV10's own forces, to 0.03 eV/Å unless a doubt says otherwise, by our optimiser, in which a learned potential only chooses the next point. Each energy is then a single point with a search for lower electronic states, magnetic ones included. The values in HSE06-D3(BJ), rev-vdW-DF2 and RPBE are such single points on r²SCAN+rVV10's structures, and not those methods' own minima or saddles. RPBE has no dispersion term, so can put a state that dispersion binds, as it does a large adsorbed molecule, far too high.", "search": "Paths were searched with the potential PET-MAD (PET-MAD-S 1.6, learned from r²SCAN without spin), with D3(BJ) added. From 28 choices of reacting atoms it relaxed 224 poses with the bonds half made, tried to climb from 32 of them to saddles, and drove the bonds from 20 other starts, and found 27 paths, repeats included. The choices were of these sorts: at an OH bonded to two In, with that group's own hydrogen; at an OH bonded to three In, with that group's own hydrogen; at an OH bonded to three In, with the proton of a neighbour, an OH bonded to three In; at an OH bonded to three In, with the proton of a neighbour, an OH bonded to two In; at an OH bonded to two In, with the proton of a neighbour, an OH bonded to three In; at an O atom bonded to three In, with the proton of a neighbour, an OH bonded to two In; at an OH bonded to two In, with that group's own hydrogen, from a start that also touches an O atom bonded to four In; at an OH bonded to three In, with that group's own hydrogen, from a start that also touches an OH bonded to three In; and 2 more. A second learned potential made 188 further searches for saddles and relaxed 200 poses of the adsorbed gas. 6 of the lowest paths were then tried in DFT. The record gives one that runs downhill from the gas if there is one, and otherwise the lowest, preferring those without side reactions. Each saddle has a negative curvature in DFT, and was followed down on both sides. A lower path, or another reaction altogether, may exist. Any barrier between the gas and the path's start wasn't searched for in DFT.", "zero_point_terms": "They are harmonic, from the vibrations of 16 atoms at and around the reacting bonds, with all the others held. Each is for r²SCAN+rVV10's own states, and needn't suit a method whose value is between others.", "warnings": "The optimiser's points go through the program's interface for dynamics, which can warn of a trajectory's energy whenever the search jumps to an unrelated structure. A real change of electronic state at a given structure shows against its single point, and is then listed as a doubt."}, "known_errors": ["This sort of step missed our check against measurements. Against 4 measured apparent activation energies, of silanes with silica's OH and of water with Al–CH₃, with zero-point terms added, r²SCAN+rVV10 was off by 0.27 eV on average (31% of their mean size), and too low in 2. On the same structures the error was 0.26 eV (30%) in HSE06-D3(BJ), 0.28 eV (33%) in rev-vdW-DF2, 0.48 eV (56%) in RPBE. Of 5 differences over 0.3 eV between those cases, r²SCAN+rVV10 had the right sign in 3, and was off by 0.45 eV (55%) on average. One reference was measured in supercritical CO₂, and one is our slope through two measured rates. No barrier of a metal precursor, or on a nitride, was checked. As a rough test of energies, one molecule's ligand exchanges in r²SCAN+rVV10 released this share of a whole cycle's measured heat, which includes the film's condensation: 72% for Al₂O₃.", "In 97 random steps of this kind, searched with one potential, a second search with twice the tries found a path more than 0.1 eV lower, or one with no barrier, in 16, where barriers averaged 0.9 eV. Three slower ones hadn't ended, and neither search can find a mechanism that wasn't among its routes.", "On our structures, mostly of non-metals, VASP's single points repeated 133 of r²SCAN+rVV10's barriers to 0.008 eV on average (1% of their mean size), and 159 reaction energies to 0.012 eV (1%). A finer k-mesh moved such values by under 0.01 eV on average (under 1%), and by 0.17 eV at most.", "Energies are electronic ones, extrapolated to no smearing, with no zero-point, thermal or entropy terms and no spin–orbit coupling. They hold for this slab and coverage, and the slab's size wasn't varied for this case."], "doubts": ["Some of these results are doubtful; see the notes after them."], "reacting_bonds": {"site_and_mechanism": "at an OH bonded to three In, with that group's own hydrogen", "bonds_to_form": ["H134–C141", "In139–O128"], "bonds_to_break": ["O128–H134"], "bonds_free_to_break_or_stay": ["In139–C140", "In139–C141", "In139–C142", "In139–C143", "In139–C144"]}, "outcome": "Two saddles were found on the path.", "values": [{"quantity": "barrier", "definition": "The energy of saddle 2 less that of the adsorbed complex. It's the path's largest rise from a minimum to a later saddle. The path itself starts 0.63 eV above the latter, and no barrier between those two was calculated.", "eV": null}, {"quantity": "saddle's energy from the gas", "definition": "The energy of saddle 2 less that of the reactants apart. It's negative where the saddle lies below the gas's level.", "eV": {"r²SCAN+rVV10": -0.01, "HSE06-D3(BJ)": 0.03, "rev-vdW-DF2": -0.08, "RPBE": 0.81}, "agreement": "The slab's 3 methods with dispersion lie on both sides of zero, and span 0.11 eV.", "zero_point_term_to_add_eV": {"r²SCAN+rVV10": -0.11}}, {"quantity": "reverse barrier", "definition": "The energy of saddle 2 less that of the path's end. It's the largest such rise on the way back from the path's end.", "eV": {"r²SCAN+rVV10": 0.73, "HSE06-D3(BJ)": 0.86, "rev-vdW-DF2": 0.58, "RPBE": 0.69}, "agreement": "The slab's 3 methods with dispersion span 0.28 eV, or 38% of r²SCAN+rVV10's value.", "zero_point_term_to_add_eV": {"r²SCAN+rVV10": -0.13}}, {"quantity": "adsorption energy", "definition": "The energy of the adsorbed complex less that of the reactants apart. It's negative where the gas binds. The value includes a change in the gas, in which In139–C140 and In139–C141 parted. Only places near the reacting sites were searched.", "eV": null}, {"quantity": "reaction energy", "definition": "The energy of the products apart less that of the reactants apart. It's negative where the step releases energy. The surface after was relaxed from this path's end, and may not be in its lowest form.", "eV": {"r²SCAN+rVV10": -0.12, "HSE06-D3(BJ)": -0.15, "rev-vdW-DF2": -0.16, "RPBE": -0.03}, "agreement": "The slab's 3 methods with dispersion agree on the sign, and span 0.04 eV, or 33% of r²SCAN+rVV10's value.", "zero_point_term_to_add_eV": {"r²SCAN+rVV10": -0.01}}, {"quantity": "reaction energy before anything leaves", "definition": "The energy of the path's end less that of the reactants apart.", "eV": {"r²SCAN+rVV10": -0.74, "HSE06-D3(BJ)": -0.83, "rev-vdW-DF2": -0.66, "RPBE": 0.12}, "agreement": "The slab's 3 methods with dispersion agree on the sign, and span 0.17 eV, or 23% of r²SCAN+rVV10's value. RPBE, without dispersion, has the opposite sign to r²SCAN+rVV10.", "zero_point_term_to_add_eV": {"r²SCAN+rVV10": 0.02}}, {"quantity": "desorption energy of what leaves", "definition": "The energy of the products apart less that of the path's end. It includes the surface's relaxation afterwards, and no barrier to it was searched for.", "eV": {"r²SCAN+rVV10": 0.63, "HSE06-D3(BJ)": 0.68, "rev-vdW-DF2": 0.5, "RPBE": -0.15}, "agreement": "The slab's 3 methods with dispersion agree on the sign, and span 0.18 eV, or 29% of r²SCAN+rVV10's value. RPBE, without dispersion, has the opposite sign to r²SCAN+rVV10.", "zero_point_term_to_add_eV": {"r²SCAN+rVV10": -0.03}}], "rate_constants": {"about": "log₁₀ of rates in s⁻¹ over one saddle at one site, by harmonic transition-state theory. Each takes its method's energies, and r²SCAN+rVV10's quantum vibrations of the atoms that the zero-point terms cover, with those under 50 cm⁻¹ raised to that. The spread is that of the methods with dispersion. It isn't the whole error, since tunnelling, other paths, anharmonic motion and the other atoms' entropy are left out. None is given where a barrier is too low for the theory, or from a molecule that the method binds by under 3kT. They haven't been checked against measurements, and aren't rates of growth or etching.", "tables": [{"of": "From the gas over saddle 2. It's for a free site and an ideal gas at 1 Torr, and holds while adsorbed molecules mostly desorb again. None is given where they would mostly fill the site.", "rates": [{"celsius": 300, "log10_per_second": {"r²SCAN+rVV10": null, "HSE06-D3(BJ)": 1.6, "rev-vdW-DF2": null, "RPBE": -5.3}}, {"celsius": 400, "log10_per_second": {"r²SCAN+rVV10": 1.9, "HSE06-D3(BJ)": 1.6, "rev-vdW-DF2": 2.4, "RPBE": -4.2}, "spread_in_decades": 0.8}]}, {"of": "Backwards from the path's end over saddle 2. The molecule can desorb instead, so this doesn't rank gases by how readily they react.", "rates": [{"celsius": 100, "log10_per_second": {"r²SCAN+rVV10": 4.3, "HSE06-D3(BJ)": 2.5, "rev-vdW-DF2": 6.3, "RPBE": null}, "spread_in_decades": 3.8}, {"celsius": 200, "log10_per_second": {"r²SCAN+rVV10": 6.0, "HSE06-D3(BJ)": 4.6, "rev-vdW-DF2": 7.6, "RPBE": null}, "spread_in_decades": 3.0}, {"celsius": 300, "log10_per_second": {"r²SCAN+rVV10": 7.2, "HSE06-D3(BJ)": 6.0, "rev-vdW-DF2": 8.5, "RPBE": null}, "spread_in_decades": 2.5}, {"celsius": 400, "log10_per_second": {"r²SCAN+rVV10": 8.0, "HSE06-D3(BJ)": 7.0, "rev-vdW-DF2": 9.1, "RPBE": null}, "spread_in_decades": 2.1}]}]}, "notes": ["A separate search over sites and conformers found no product of this equation alone that lies more than 0.05 eV below this path's.", "HSE06-D3(BJ)'s values are less sure, since the program warned of the adsorbed complex (gap may close)."], "states": {"about": "All of these are r²SCAN+rVV10's, unless a key names another method. An atom's number is its place in the cell, and a bonded neighbour is any atom within about 1.3 times the sum of the covalent radii, which at a saddle can be a mere contact. Energies count from the surface before the step, with any arriving gas far away. An imaginary wavenumber is from DFT's curvature along a direction that the optimiser's model gave, so its size is a lower limit. Stiff vibrations are the harmonic ones above 1300 cm⁻¹, of the atoms around the reacting bonds alone. A slab's gap and edges are those of the whole thin slab at its k-points, surface states and underside included, so they aren't the material's own. Where a molecule has no bound empty level, its LUMO is a state of its box. The dipole is the whole cell's, and is positive where its positive end is on top.", "in_order": [{"state": "the surface before the step", "is": "a minimum", "lengths_Å": {"O128–H134": 0.96}, "stiff_vibrations_per_cm": [3812], "bonded_neighbours_Å": {"O128": "H134 0.96, In108 2.28, In115 2.31, In105 2.43", "H134": "O128 0.96"}, "bader_charges_e": {"O128": -1.26, "H134": 0.57}, "gap_eV": {"r²SCAN+rVV10": 1.77, "HSE06-D3(BJ)": 2.74}, "band_edges_from_the_vacuum_eV": {"r²SCAN+rVV10": {"highest_filled": -5.77, "lowest_empty": -4.0}, "HSE06-D3(BJ)": {"highest_filled": -6.43, "lowest_empty": -3.69}}, "dipole_e_Å": 0.02}, {"state": "the arriving gas", "is": "a molecule of InC₅H₅", "lengths_Å": {"In139–C140": 2.61, "In139–C141": 2.61, "In139–C142": 2.61, "In139–C143": 2.61, "In139–C144": 2.61}, "bonded_neighbours_Å": {"In139": "C140 2.61, C141 2.61, C144 2.61, C142 2.61, C143 2.61", "C140": "H145 1.08, C141 1.42, C144 1.42, In139 2.61", "C141": "H146 1.08, C140 1.42, C142 1.42, In139 2.61", "C142": "H147 1.08, C143 1.42, C141 1.42, In139 2.61", "C143": "H148 1.08, C142 1.42, C144 1.42, In139 2.61", "C144": "H149 1.08, C143 1.42, C140 1.42, In139 2.61"}, "bader_charges_e": {"In139": 0.52, "C140": -0.13, "C141": -0.13, "C142": -0.13, "C143": -0.13, "C144": -0.13}, "homo_lumo_gap_eV": {"r²SCAN+rVV10": 4.89, "HSE06-D3(BJ)": 5.29}}, {"state": "the adsorbed complex", "is": "a minimum off the path, the lowest that was found with the gas whole, which may lie at another site", "lengths_Å": {"In139–C140": 3.37, "In139–C141": 3.36, "In139–C142": 2.76, "In139–C143": 2.24, "In139–C144": 2.78, "In139–O125": 2.13, "In139–O119": 2.14}, "bonded_neighbours_Å": {"O119": "In139 2.14, In105 2.22, In104 2.26, In110 2.26", "O125": "In139 2.13, In112 2.23, In105 2.25, In116 2.40", "In139": "O125 2.13, O119 2.14, O121 2.18, C143 2.24", "C140": "H145 1.08, C144 1.38, C141 1.43", "C141": "H146 1.08, C142 1.38, C140 1.43", "C142": "H147 1.08, C141 1.38, C143 1.46", "C143": "H148 1.09, C144 1.46, C142 1.46, In139 2.24", "C144": "H149 1.08, C140 1.38, C143 1.46"}, "bader_charges_e": {"O119": -1.29, "O125": -1.29, "In139": 1.55, "C140": -0.03, "C141": -0.05, "C142": -0.11, "C143": -0.26, "C144": -0.09, "sum over the atoms from the gas": 1.15}, "gap_eV": {"r²SCAN+rVV10": 1.01, "HSE06-D3(BJ)": 1.08}, "dipole_e_Å": 0.44, "other_bonds_since_the_reactants": "O119–In139, O121–In139 and O125–In139 formed"}, {"state": "the path's start", "is": "a minimum", "energy_eV": -0.84, "lengths_Å": {"H134–C141": 2.64, "In139–O128": 3.82, "O128–H134": 0.96, "In139–C140": 2.44, "In139–C141": 2.54, "In139–C142": 2.79, "In139–C143": 2.87, "In139–C144": 2.68}, "other_bonds_since_the_reactants": "In104–In139 and O130–In139 formed, and In109–O130 parted"}, {"state": "saddle 1", "is": "a saddle", "energy_eV": -0.81, "lengths_Å": {"H134–C141": 2.42, "In139–O128": 3.79, "O128–H134": 0.97, "In139–C140": 2.63, "In139–C141": 2.84, "In139–C142": 2.82, "In139–C143": 2.62, "In139–C144": 2.49}, "angles_deg": {"O128–H134–C141": 162, "In139–C141–H134": 80, "H134–O128–In139": 60, "C140–In139–O128": 87, "C141–In139–O128": 59, "C142–In139–O128": 59, "C143–In139–O128": 88, "C144–In139–O128": 107}, "imaginary_wavenumber_per_cm": 56, "bonded_neighbours_Å": {"O128": "H134 0.97, In108 2.21, In115 2.34, In105 2.36", "H134": "O128 0.97", "In139": "O130 2.26, C144 2.49, C143 2.62, C140 2.63, In104 2.94", "C140": "H145 1.08, C141 1.41, C144 1.43, In139 2.63", "C141": "H146 1.08, C140 1.41, C142 1.42", "C142": "H147 1.08, C143 1.41, C141 1.42", "C143": "H148 1.08, C142 1.41, C144 1.42, In139 2.62", "C144": "H149 1.08, C143 1.42, C140 1.43, In139 2.49"}, "bader_charges_e": {"O128": -1.28, "H134": 0.58, "In139": 0.84, "C140": -0.14, "C141": -0.12, "C142": -0.13, "C143": -0.12, "C144": -0.17}, "gap_eV": {"r²SCAN+rVV10": 0.99, "HSE06-D3(BJ)": 1.43}, "dipole_e_Å": -0.18, "other_bonds_since_the_reactants": "In104–In139 and O130–In139 formed, and In109–O130 parted"}, {"state": "intermediate 1", "is": "a minimum", "energy_eV": -0.93, "lengths_Å": {"H134–C141": 2.15, "In139–O128": 3.67, "O128–H134": 0.97, "In139–C140": 3.5, "In139–C141": 3.51, "In139–C142": 2.87, "In139–C143": 2.34, "In139–C144": 2.87}, "other_bonds_since_the_reactants": "O119–In139 and O130–In139 formed, and In109–O130 parted"}, {"state": "saddle 2", "is": "a saddle", "energy_eV": -0.01, "lengths_Å": {"H134–C141": 1.29, "In139–O128": 3.49, "O128–H134": 1.35, "In139–C140": 4.14, "In139–C141": 3.74, "In139–C142": 3.11, "In139–C143": 3.1, "In139–C144": 3.77}, "angles_deg": {"O128–H134–C141": 172, "In139–C141–H134": 60, "H134–O128–In139": 70, "C140–In139–O128": 51, "C141–In139–O128": 43, "C142–In139–O128": 63, "C143–In139–O128": 80, "C144–In139–O128": 70}, "imaginary_wavenumber_per_cm": 809, "bonded_neighbours_Å": {"O128": "In108 2.15, In105 2.22, In115 2.23", "H134": "C141 1.29", "In139": "O130 2.29, O119 2.37", "C140": "H145 1.08, C144 1.37, C141 1.46", "C141": "H146 1.09, H134 1.29, C142 1.45, C140 1.46", "C142": "H147 1.08, C143 1.38, C141 1.45", "C143": "H148 1.08, C142 1.38, C144 1.43", "C144": "H149 1.08, C140 1.37, C143 1.43"}, "bader_charges_e": {"O128": -1.24, "H134": 0.39, "In139": 0.78, "C140": -0.08, "C141": -0.17, "C142": -0.1, "C143": -0.08, "C144": -0.07}, "gap_eV": {"r²SCAN+rVV10": 0.88, "HSE06-D3(BJ)": 1.29}, "dipole_e_Å": -0.32, "other_bonds_since_the_reactants": "O119–In139 and O130–In139 formed, and In109–O130 parted"}, {"state": "the path's end", "is": "a minimum", "energy_eV": -0.74, "lengths_Å": {"H134–C141": 1.1, "In139–O128": 2.18, "O128–H134": 4.75, "In139–C140": 5.57, "In139–C141": 4.86, "In139–C142": 3.93, "In139–C143": 4.22, "In139–C144": 5.23}, "bonded_neighbours_Å": {"O128": "In108 2.16, In139 2.18, In105 2.26, In115 2.28", "H134": "C141 1.10", "In139": "O128 2.18, O130 2.24", "C140": "H145 1.08, C144 1.35, C141 1.49", "C141": "H146 1.10, H134 1.10, C142 1.49, C140 1.49", "C142": "H147 1.08, C143 1.35, C141 1.49", "C143": "H148 1.08, C142 1.35, C144 1.46", "C144": "H149 1.08, C140 1.35, C143 1.46"}, "bader_charges_e": {"O128": -1.3, "H134": 0.09, "In139": 0.75, "C140": -0.1, "C141": 0.0, "C142": -0.06, "C143": -0.07, "C144": -0.05}, "gap_eV": {"r²SCAN+rVV10": 1.27, "HSE06-D3(BJ)": 1.77}, "dipole_e_Å": -0.13, "other_bonds_since_the_reactants": "O130–In139 formed, and In109–O130 parted"}, {"state": "the surface after the step", "is": "a minimum", "lengths_Å": {"In139–O128": 2.18}, "bonded_neighbours_Å": {"O128": "In108 2.16, In139 2.18, In105 2.26, In115 2.28", "In139": "O128 2.18, O130 2.25"}, "bader_charges_e": {"O128": -1.3, "In139": 0.75}, "gap_eV": {"r²SCAN+rVV10": 1.31, "HSE06-D3(BJ)": 1.82}, "band_edges_from_the_vacuum_eV": {"r²SCAN+rVV10": {"highest_filled": -5.52, "lowest_empty": -4.21}, "HSE06-D3(BJ)": {"highest_filled": -5.75, "lowest_empty": -3.93}}, "dipole_e_Å": -0.23, "other_bonds_since_the_reactants": "O130–In139 formed, and In109–O130 parted"}, {"state": "the leaving gas", "is": "a molecule of C₅H₆", "lengths_Å": {"H134–C141": 1.1}, "bonded_neighbours_Å": {"H134": "C141 1.10", "C140": "H145 1.08, C144 1.35, C141 1.50", "C141": "H146 1.10, H134 1.10, C140 1.50, C142 1.50", "C142": "H147 1.08, C143 1.35, C141 1.50", "C143": "H148 1.08, C142 1.35, C144 1.46", "C144": "H149 1.08, C140 1.35, C143 1.46"}, "bader_charges_e": {"H134": 0.03, "C140": -0.05, "C141": 0.02, "C142": -0.05, "C143": -0.04, "C144": -0.04}, "homo_lumo_gap_eV": {"r²SCAN+rVV10": 4.15, "HSE06-D3(BJ)": 5.0}}]}, "structures": {"about": "Positions in Å of the reacting groups and the atoms that hold them, with the vacuum along +z. The slab is periodic in its plane, so two bonded atoms may be printed a cell apart. The minima and saddles are r²SCAN+rVV10's.", "the path's start": "In104 2.08 9.08 14.02; In105 5.39 9.41 14.10; In108 7.18 12.39 14.21; In115 3.75 12.60 14.44; O119 3.85 8.10 14.71; O128 5.55 11.42 15.36; O130 2.59 12.06 16.19; H134 5.53 11.28 16.32; In139 2.37 9.87 16.82; C140 3.11 9.99 19.14; C141 4.32 10.23 18.41; C142 4.79 9.00 17.92; C143 3.91 7.99 18.36; C144 2.89 8.58 19.12; H145 2.57 10.71 19.74; H146 4.79 11.20 18.32; H147 5.66 8.83 17.30; H148 3.99 6.94 18.12; H149 2.06 8.07 19.60", "saddle 1": "In104 2.07 9.09 14.00; In105 5.39 9.41 14.10; In108 7.18 12.39 14.21; In115 3.76 12.59 14.43; O119 3.84 8.12 14.74; O128 5.56 11.41 15.34; O130 2.71 12.00 16.23; H134 5.48 11.28 16.30; In139 2.46 9.83 16.82; C140 3.45 10.45 19.18; C141 4.65 10.58 18.46; C142 5.00 9.31 17.93; C143 4.03 8.38 18.34; C144 3.06 9.08 19.12; H145 2.94 11.22 19.74; H146 5.22 11.50 18.37; H147 5.86 9.08 17.31; H148 4.02 7.33 18.09; H149 2.22 8.63 19.63", "saddle 2": "In104 2.07 9.14 13.91; In105 5.40 9.51 14.11; In108 7.13 12.37 14.21; In115 3.78 12.52 14.50; O119 3.75 8.27 14.93; O128 5.54 11.39 15.28; O130 2.68 11.39 16.05; H134 5.59 11.65 16.60; In139 3.25 9.37 16.97; C140 4.74 13.10 18.00; C141 5.73 12.04 17.83; C142 5.29 10.96 18.69; C143 4.08 11.31 19.25; C144 3.74 12.63 18.81; H145 4.75 14.06 17.50; H146 6.79 12.29 17.79; H147 5.85 10.05 18.87; H148 3.49 10.70 19.92; H149 2.83 13.16 19.08", "the path's end": "In104 2.11 9.12 13.95; In105 5.39 9.47 14.11; In108 7.13 12.35 14.24; In115 3.80 12.57 14.43; O119 3.79 8.19 14.79; O128 5.54 11.38 15.31; O130 2.93 11.75 16.24; H134 3.86 15.36 17.28; In139 4.72 10.88 17.27; C140 1.76 15.59 17.56; C141 3.14 15.40 18.11; C142 3.05 14.09 18.82; C143 1.81 13.59 18.68; C144 1.01 14.51 17.89; H145 1.45 16.47 17.02; H146 3.46 16.22 18.76; H147 3.87 13.64 19.37; H148 1.45 12.65 19.08; H149 -0.03 14.36 17.60"}, "notes_on_the_results": {"doubts": ["The path's start lies 0.63 eV above the adsorbed complex. No path up to it was converged, so a higher saddle may lie there. Or a much easier way may start from that complex."]}, "run_times": ["search for the step's paths with the learned potential PET-MAD and D3(BJ) (149 atoms): 6,333 s on 16 vCPUs (AMD EPYC).", "first guesses at the step's saddles with the learned potential PET-MAD and D3(BJ) (149 atoms): 605 s on 16 vCPUs (AMD EPYC).", "searches for saddles and their ends with a learned potential, and not DFT, 3 runs (149 atoms): 41 to 372 s each on one shared H100.", "turning groups about their bonds, with no energies: 3 s on 4 vCPUs (AMD EPYC).", "relaxations with a learned potential, and not DFT, 2 runs (138 to 149 atoms): 24 to 38 s each on one shared H100.", "checks of the proposed structures with the learned potential PET-MAD and D3(BJ), 2 runs (149 atoms): 81 to 752 s each on 8 vCPUs (Intel Xeon).", "r²SCAN+rVV10 relaxation in our DFT code, with the learned potential PET-MAD choosing the steps, 10 runs (138 to 149 atoms): 69 to 223 s each on 16 vCPUs (AMD EPYC, Intel Xeon).", "r²SCAN+rVV10 single point in our DFT code, with a search for lower electronic states, 15 runs (138 to 149 atoms): 74 to 718 s each on 16 vCPUs (AMD EPYC, Intel Xeon, Intel Xeon 6975P-C).", "r²SCAN+rVV10 relaxation of a molecule in our DFT code, with the learned potential PET-MAD choosing the steps, 3 runs (11 atoms): 36 to 101 s each on 8 vCPUs (AMD EPYC, Intel Xeon).", "r²SCAN+rVV10 single point of a molecule in our DFT code, with a search for lower electronic states, 3 runs (11 atoms): 45 to 49 s each on 8 vCPUs (AMD EPYC, AMD EPYC 9755).", "r²SCAN+rVV10 search for saddles and their ends in our DFT code, with the learned potential PET-MAD choosing the steps, 3 runs (149 atoms): 1,787 to 2,550 s each on 16 vCPUs (AMD EPYC, Intel Xeon).", "search for the lowest product with the learned potential PET-MAD and D3(BJ) (149 atoms): 353 s on 16 vCPUs (Intel Xeon).", "rev-vdW-DF2 single point of a molecule in our DFT code, with a search for lower electronic states, 2 runs (11 atoms): 21 to 29 s each on 8 vCPUs (AMD EPYC, Intel Xeon).", "RPBE single point of a molecule in our DFT code, with a search for lower electronic states, 2 runs (11 atoms): 11 to 12 s each on 8 vCPUs (AMD EPYC, AMD EPYC 9755).", "HSE06-D3(BJ) single point of a molecule in our DFT code, with a search for lower electronic states, 2 runs (11 atoms): 31 to 50 s each on 8 vCPUs (AMD EPYC, Intel Xeon).", "rev-vdW-DF2 single point in our DFT code, with a search for lower electronic states (138 atoms): 68 s on 16 vCPUs (AMD EPYC).", "RPBE single point in our DFT code, with a search for lower electronic states (138 atoms): 53 s on 16 vCPUs (AMD EPYC).", "HSE06-D3(BJ) single point in our DFT code, with a search for lower electronic states (138 atoms): 20 s on one H200.", "rev-vdW-DF2 single points on 5 structures in our DFT code, with a search for lower electronic states (149 atoms): 491 s on 16 vCPUs (AMD EPYC).", "RPBE single points on 5 structures in our DFT code, with a search for lower electronic states (149 atoms): 675 s on 16 vCPUs (Intel Xeon).", "HSE06-D3(BJ) single points on 5 structures in our DFT code, with a search for lower electronic states (149 atoms): 90 s on one H100.", "r²SCAN+rVV10 force constants by finite differences in our DFT code, 6 runs (138 to 149 atoms): 467 to 2,311 s each on 16 vCPUs (Intel Xeon, Intel Xeon 6975P-C).", "r²SCAN+rVV10 force constants by finite differences in our DFT code, 2 runs (11 atoms): 247 to 380 s each on 8 vCPUs (AMD EPYC, Intel Xeon)."]}